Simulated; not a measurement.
{"material": "amorphous Sn₁₅Te₇₈Se₇", "nominal_atomic_percent": {"Se": 7.0, "Sn": 15.0, "Te": 78.0}, "how_its_cells_were_made": "A learned potential (a NEP) cooled 6 melts of about 100 atoms (starting temperature 1200 K) at 0.7 K/ps, under 0.3 GPa, and another, PET-MAD, annealed them. VASP, in r²SCAN+rVV10 without spin, then relaxed each glass's atoms and volume at 0 K. The melts were cooled under a load, which was chosen to bring six trial glasses near their measured densities. So fast a quench leaves more disorder than a real glass has, and the composition may really crystallise or unmix.", "cell": "Number 5 of 6. One cell's values scatter about the glass's.", "atoms_in_the_cell": {"Se": 7, "Sn": 15, "Te": 78}, "structure": {"method": "A learned potential's quench, last relaxed in r²SCAN+rVV10 by our DFT code.", "cubic_cell_side_angstrom": 15.233, "positions_angstrom": {"Se": [[13.22, 1.75, 13.72], [8.53, 8.27, 12.33], [8.63, 1.57, 2.08], [0.09, 13.01, 6.43], [7.42, 5.41, 9.78], [11.98, 11.19, 3.9], [11.59, 13.7, 6.6]], "Sn": [[8.81, 7.59, 9.88], [13.16, 11.57, 6.18], [11.07, 1.68, 0.79], [6.37, 15.03, 0.13], [14.89, 8.28, 2.83], [9.44, 4.02, 8.59], [14.29, 8.92, 11.36], [2.11, 9.21, 7.87], [2.56, 6.52, 11.09], [10.28, 13.41, 4.03], [2.94, 0.75, 13.16], [13.69, 14.98, 5.61], [14.21, 4.11, 12.71], [1.65, 11.35, 4.4], [7.82, 3.44, 0.33]], "Te": [[10.57, 4.07, 12.77], [6.17, 3.88, 5.76], [4.98, 2.99, 10.33], [12.14, 7.07, 12.37], [7.98, 11.99, 5.37], [9.09, 5.69, 6.1], [5.18, 3.45, 14.47], [2.5, 13.87, 2.92], [5.33, 2.58, 3.34], [5.13, 14.55, 11.93], [10.53, 10.95, 9.77], [2.84, 3.89, 3.52], [3.73, 0.95, 0.78], [9.21, 1.73, 13.54], [12.91, 3.86, 6.76], [14.61, 4.84, 0.37], [8.51, 11.96, 1.62], [7.43, 1.98, 7.32], [1.77, 11.5, 0.61], [4.32, 0.8, 8.83], [6.12, 12.04, 9.39], [6.64, 14.47, 4.72], [10.91, 4.7, 0.23], [11.9, 6.97, 3.26], [3.32, 4.65, 8.78], [0.04, 5.42, 3.64], [9.86, 9.63, 5.86], [11.71, 10.76, 12.27], [5.83, 5.78, 12.98], [5.23, 12.72, 14.0], [13.56, 7.82, 15.07], [5.25, 6.55, 7.74], [14.23, 0.13, 2.78], [11.02, 1.02, 9.73], [15.19, 1.21, 0.01], [13.0, 14.17, 10.03], [6.61, 9.57, 0.04], [1.98, 12.29, 11.42], [7.24, 10.56, 12.69], [2.64, 9.43, 2.32], [11.79, 14.09, 0.84], [9.91, 1.6, 5.86], [12.58, 10.52, 0.13], [12.55, 2.31, 3.2], [0.81, 14.13, 13.72], [0.82, 2.95, 10.01], [12.53, 9.75, 8.27], [5.94, 13.17, 2.41], [14.22, 1.5, 7.71], [9.21, 8.49, 3.26], [0.21, 7.13, 9.41], [1.98, 3.7, 12.81], [0.09, 5.28, 6.43], [2.12, 5.02, 0.16], [0.76, 8.59, 13.59], [15.09, 11.31, 9.89], [1.5, 2.29, 5.55], [12.55, 13.44, 12.58], [3.04, 0.01, 5.28], [11.4, 6.51, 9.61], [14.51, 11.6, 1.89], [3.82, 12.74, 8.04], [8.14, 13.58, 8.32], [1.79, 0.36, 9.98], [7.85, 9.19, 7.72], [3.24, 9.94, 12.33], [9.29, 3.53, 3.98], [15.08, 9.24, 5.6], [8.17, 5.89, 1.82], [8.67, 15.2, 10.67], [4.6, 7.72, 14.54], [6.32, 9.05, 3.45], [11.77, 6.64, 5.99], [5.72, 6.37, 3.2], [3.04, 7.09, 6.04], [4.44, 8.53, 9.91], [9.51, 13.32, 14.65], [4.06, 10.87, 5.96]]}}, "density": {"method": "The volume that VASP's r²SCAN+rVV10 gave after the learned potential's quench.", "known_error": "It was about 4% under the measured density in 32 chalcogenide glasses and films.", "g_per_cm3": 5.77}, "thermal_conductivity": {"method": "Calculated by the harmonic theory of Allen and Feldman, in r²SCAN+rVV10 without spin, by our plane-wave PAW DFT code. That relaxed the cell's atoms again at its volume, to 0.003 eV/Å, and found its force constants by perturbation theory, at 300 eV and Γ. They were interpolated to 4×4×4 wavevectors. The long-ranged forces of the Born charges are left out in this cell, where the filled and empty levels at that k-point, which may be a defect's, lie within 0.5 eV, and the levels there are smeared by 0.05 eV. A mode's diffusivity sums its couplings to the others by the heat flux, and we gave that sum's delta function a Gaussian's standard deviation of 0.25 meV, which is four spacings of the lower half of the modes. The modes have Bose–Einstein statistics, and the structure is frozen at every temperature. Anharmonicity, the long free paths of sound waves, any electrons' heat and a film's interfaces are left out.", "known_error": "It usually reads low, and it failed its check on changes. For about 35 chalcogenide glasses and films at room temperature, it gave a median of about 0.75 of the measured value, and 0.6 to 1.15 for eight in ten. Most bulk selenides read about 0.7, as did Ge₂Sb₂Te₅, the best-measured film, while one laboratory's films and two Te-rich glasses mostly read high. It followed the changes among bulk Ge–Ga–Se glasses, but among like tellurides it did worse than assuming none. Other temperatures are unchecked, and many such glasses soften or crystallise below 600 K.", "cautions": ["Some of these results are doubtful; see the notes after them."], "at_300_k_w_per_m_k": 0.142, "along_x_y_and_z_at_300_k_w_per_m_k": [0.137, 0.15, 0.139], "by_temperature_w_per_m_k": {"100 K": 0.134, "150 K": 0.139, "200 K": 0.141, "250 K": 0.141, "300 K": 0.142, "400 K": 0.142, "500 K": 0.142, "600 K": 0.143}, "notes_on_the_results": {"cautions": ["In this cell, some interpolated modes away from Γ are imaginary, and are left out."]}}, "run_times": ["r²SCAN+rVV10 relaxation, perturbation theory and Allen–Feldman sums in our DFT code (100 atoms): 3,715 s on 16 vCPUs (AMD EPYC)."]}